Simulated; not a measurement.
{"formula": "Zn2Sn2As3P", "space_group": "C2", "property": "orbital make-up of the electronic states", "method": {"name": "r²SCAN+rVV10, with Löwdin's projections of the states", "program": "our DFT code", "known_error": "In our tests on 61 crystals, our DFT code and VASP agreed within 0.05 eV on a centre and 1 point on a share nine times in ten, but another choice of orbitals often changes a share by 10 to 60% of itself, and typically moves a centre by 0.1 eV, or by 0.3 for an early metal's d and 0.7 for a metal's p."}, "notes": ["Our DFT code projects the states on free atoms' orbitals, made orthogonal by Löwdin's method, and our own script averages over energy, so counts and shares are approximate.", "A shell's centre is the mean energy of the middle 80% of its filled states, over all its element's atoms, and its marks are the means around their 10% and 90% points. Its count includes its share of the bonds, so a formally empty shell has one too.", "In our tests against measurement (in arXiv:1505.05245 and arXiv:2007.11150), r²SCAN put the d states of Zn and Cd 1.6 to 3.2 eV too high.", "Energies are from the valence-band top, and states are counted down to −17 eV. A shell may have gaps between its marks, so its centre is a mean and needn't be a level. Weight in a distant band can pull a mark far out, and the centre too.", "The shares of the highest filled and the lowest empty state are means over any states that are degenerate with them. Those within 0.3 eV can differ, since a flatter band nearby can outweigh that state.", "The rest of the states lies in shells that aren't named, such as most elements' outer s, or in no orbital, as between the atoms. Most metals' empty p shells aren't projected on, so their neighbours' counts and shares take in part of that weight.", "These states are calculated without spin–orbit coupling, which would split Sn 5p."], "caution": "Some of these results are doubtful; see the notes after them.", "structure": {"cell": {"a": 12.963, "b": 5.793, "c": 5.776, "beta": 116.41}, "sites": [["Zn", "4c", 0.1207, 0, 0.8608], ["Sn", "4c", 0.1243, 0.4877, 0.3778], ["As", "2a", 0, 0.7659, 0], ["As", "4c", 0.25, 0.7416, 0.7769], ["P", "2b", 0, 0.2249, 0.5]], "relaxed_in": "r²SCAN+rVV10", "starting_structure": "a calculated one from the Open Quantum Materials Database"}, "values": {"filled_shells": {"Zn 3d": {"electrons_per_atom": 10.0, "centre_eV": -7.03, "lower_mark_eV": -7.3, "upper_mark_eV": -6.6}, "Sn 5s": {"electrons_per_atom": 1.3, "centre_eV": -8.25, "lower_mark_eV": -12.3, "upper_mark_eV": -5.0}, "Sn 5p": {"electrons_per_atom": 2.2, "centre_eV": null, "lower_mark_eV": null, "upper_mark_eV": -1.7}, "As 4s": {"electrons_per_atom": 1.7, "centre_eV": -10.93, "lower_mark_eV": -12.3, "upper_mark_eV": -5.2}, "As 4p": {"electrons_per_atom": 4.0, "centre_eV": -2.88, "lower_mark_eV": -6.5, "upper_mark_eV": -0.9}, "P 3p": {"electrons_per_atom": 4.1, "centre_eV": -3.19, "lower_mark_eV": -6.8, "upper_mark_eV": -1.2}}, "shares_within_0.3_eV_of_the_valence_band_top_percent": {"As 4p": 68, "P 3p": 18, "Sn 5p": 5, "Zn 3d": 3, "As 4s": 1, "the rest": 5}, "shares_within_0.3_eV_of_the_conduction_band_bottom_percent": {"Sn 5s": 24, "As 4p": 21, "As 4s": 19, "P 3p": 5, "Sn 5p": 1, "the rest": 30}, "shares_of_the_highest_filled_state_percent": {"As 4p": 76, "P 3p": 13, "Zn 3d": 3, "Sn 5p": 3, "As 4s": 1, "the rest": 4}, "shares_of_the_lowest_empty_state_percent": {"Sn 5s": 27, "As 4s": 22, "As 4p": 14, "P 3p": 2, "the rest": 34}}, "ground_state": {"method": "r²SCAN+rVV10", "program": "our DFT code", "energy_above_hull_meV_per_atom": 2, "magnetic_order": "none"}, "notes_on_the_results": {"notes": ["Part of Sn 5p lies far down, among the s bands, which pull its lower mark down to −11.3 eV, and can pull its centre too, which comes out at −4.65 eV, so neither is given as a value.", "At the conduction-band bottom the band is so light that few k-points lie near it, so the shares within 0.3 eV of it may be off by 10 points.", "The remaining notes are on the crystal's structure and ground state.", "At its size, the gap in r²SCAN+rVV10 is typically 20 to 40% too narrow, by our tests, and can be under half the real one."]}, "run_times": {"this_property": ["Our DFT code, r²SCAN+rVV10 single point with density of states (8 atoms, 6×6×6 k-mesh, 11×11×11 k-mesh for the density of states): 34 s on 16 vCPUs (AMD EPYC)."]}}